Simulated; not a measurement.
{"formula": "ZnTaO3F", "space_group": "P-1", "property": "orbital make-up of the electronic states", "method": {"name": "r²SCAN, with Löwdin's projections of the states", "program": "our DFT code", "known_error": "In our tests on 61 crystals, our DFT code and VASP agreed within 0.05 eV on a centre and 1 point on a share nine times in ten, but another choice of orbitals often changes a share by 10 to 60% of itself, and typically moves a centre by 0.1 eV, or by 0.3 for an early metal's d and 0.7 for a metal's p."}, "notes": ["Our DFT code projects the states on free atoms' orbitals, made orthogonal by Löwdin's method, and our own script averages over energy, so counts and shares are approximate.", "A shell's centre is the mean energy of the middle 80% of its filled states, over all its element's atoms, and its marks are the means around their 10% and 90% points. Its count includes its share of the bonds, so a formally empty shell has one too.", "What a shell has below the lowest energy that is counted, as in the 2s bands of N, O and F, is left out, so its count can be short.", "In our tests against measurement (in arXiv:1505.05245 and arXiv:2007.11150), r²SCAN put the d states of Zn and Cd 1.6 to 3.2 eV too high.", "Energies are from the valence-band top, and states are counted down to −12 eV, or −17 for Zn 3d. A shell may have gaps between its marks, so its centre is a mean and needn't be a level. Weight in a distant band can pull a mark far out, and the centre too.", "The shares of the highest filled and the lowest empty state are means over any states that are degenerate with them. Those within 0.3 eV can differ, since a flatter band nearby can outweigh that state.", "The rest of the states lies in shells that aren't named, such as most elements' outer s, or in no orbital, as between the atoms. Most metals' empty p shells aren't projected on, so their neighbours' counts and shares take in part of that weight.", "These states are calculated without spin–orbit coupling, which would split Ta 5d.", "The remaining notes are on the crystal's structure and ground state.", "In a wide-gap oxide of Ti, V, Nb, Ta, Mo or W, the gap in r²SCAN is typically 0 to 15% below the measured edge of absorption, by our tests."], "values": {"filled_shells": {"Zn 3d": {"electrons_per_atom": 9.9, "centre_eV": -3.89, "lower_mark_eV": -5.1, "upper_mark_eV": -1.7}, "Ta 5d": {"electrons_per_atom": 2.3, "centre_eV": -3.47, "lower_mark_eV": -5.3, "upper_mark_eV": -1.2}, "O 2p": {"electrons_per_atom": 5.0, "centre_eV": -2.22, "lower_mark_eV": -5.0, "upper_mark_eV": -0.4}, "F 2p": {"electrons_per_atom": 5.7, "centre_eV": -3.36, "lower_mark_eV": -5.2, "upper_mark_eV": -1.4}}, "shares_within_0.3_eV_of_the_valence_band_top_percent": {"O 2p": 76, "Zn 3d": 15, "F 2p": 4, "Ta 5d": 1, "the rest": 3}, "shares_within_0.3_eV_of_the_conduction_band_bottom_percent": {"Ta 5d": 77, "O 2p": 16, "F 2p": 2, "the rest": 5}, "shares_of_the_highest_filled_state_percent": {"O 2p": 74, "Zn 3d": 16, "F 2p": 6, "Ta 5d": 1, "the rest": 3}, "shares_of_the_lowest_empty_state_percent": {"Ta 5d": 80, "O 2p": 15, "F 2p": 2, "the rest": 3}}, "structure": {"cell": {"a": 3.788, "b": 6.655, "c": 6.503, "alpha": 69.05, "beta": 88.51, "gamma": 87.3}, "sites": [["Zn", "2i", 0.1253, 0.3488, 0.2076], ["Ta", "2i", 0.2494, 0.1603, 0.7856], ["O", "2i", 0.212, 0.384, 0.9021], ["O", "2i", 0.2431, 0.3097, 0.4955], ["O", "2i", 0.2504, 0.9191, 0.1417], ["F", "2i", 0.2679, 0.8665, 0.739]], "relaxed_in": "r²SCAN", "starting_structure": "a calculated one from the Open Quantum Materials Database"}, "ground_state": {"method": "r²SCAN", "program": "our DFT code", "energy_above_hull_meV_per_atom": 33, "magnetic_order": "none"}, "run_times": {"this_property": ["Our DFT code, r²SCAN single point with density of states (12 atoms, 112 k-points, 1,215-point k-mesh for the density of states): 35 s on 16 vCPUs (AMD EPYC)."]}}